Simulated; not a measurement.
{"property": "formation energy and charge levels of a defect in a 2D semiconductor or insulator", "host": "monolayer HfSe₂ (1T)", "formula": "HfSe2", "defect": "an adatom of F", "symbol": "F_ad", "series": ["Adatoms on monolayer HfSe₂, with what is put in changing", "Monolayers with F as an adatom, with the host changing"], "method": "Plane-wave PAW DFT in our DFT code, on a free-standing monolayer that repeats only in its plane, with no symmetry and no vibrations. r²SCAN+rVV10 made 79 rough relaxations in a cell of 36 sites at one k-point, from different sites, remade bonds, random moves and net spins, and from the lowest neutral shapes among 120 relaxations in the learned potential PET-MAD and in another. r²SCAN+rVV10 relaxed the lowest few at each charge in the main cell of 108 sites at Γ, and HSE06, which has no dispersion here, relaxed the lowest few of those, and each charge's shape at the next. r²SCAN+rVV10 also tried HSE06's lowest. rev-vdW-DF2 relaxed only r²SCAN+rVV10's lowest, or failing that HSE06's. Each of these three functionals has its own lattice, which is held. Forces were brought under 0.025 eV/Å. The charges from −2 to +2 were tried. The screened hybrid is a single point on HSE06's structure. It is r²SCAN with a share of exact exchange that follows the sheet's calculated screening, from 8% at short range to 100% at long range. Spin–orbit coupling is only in the values that name it, which are single points with any moment along the normal. Each listed charge's lowest state in the main cell was tested by our DFT code's search for lower electronic states. A charged cell is corrected to a lone defect by our own form of the dielectric-slab correction (after Komsa and others, Phys. Rev. X 4, 031044), with r²SCAN+rVV10's static polarisabilities and the far atoms' potentials.", "lab_check_and_known_error": "This kind missed its lab check for levels, sites and ionisation energies, and passed it for the type of doping. The levels were measured by tunnelling in Mo and W dichalcogenides on substrates, while these sheets are free, and are themselves uncertain by 0.1 to 0.35 eV. With spin–orbit shifts added, HSE06's one-electron levels missed 21 measured depths by 0.30 eV on average (14% of the gap, against a mark of 10%), mostly by being shallower, and ordered 87% of clearly different pairs rightly. Its charge transition levels missed 12 by 0.29 eV (15%), the screened hybrid's by 0.27 (14%), and both ordered only 55% rightly. HSE06 had the measured type of doping in 24 of 26 cases, and the site, shape or spin in 10 of 14, some of them measured on thicker crystals, and two hosts' ionisation energies missed by 3% on average. Before doubtful measurements were set aside those were 25 of 29, 10 of 15 and, for three hosts, 6%. No formation energy was checked against a measurement. In r²SCAN+rVV10, and mostly in Mo and W dichalcogenides, a cell about twice as large moved formation energies and levels by 0.02 eV on average (under 1% of the mean energy or gap), though a shallow carrier's can move by 0.2. In that functional VASP repeated 49 formation energies to 0.02 eV on average (0.7% of their mean size), and 99 levels to under 0.01 eV (0.3% of the gap). In 59 cases from across this kind, a search with three times the starts found an HSE06 state that was over 0.1 eV lower (4% of a typical gap) at 10 of 195 charges, by up to 0.85 eV, though at none in a Mo or W dichalcogenide.", "definitions": "A defect counts as named while its guests stay near their sites and no other atom leaves its own by most of a bond. Other defects of the same atoms, such as swaps, weren't searched in full. Charge transition levels are thermodynamic, between the lowest shapes and spins found at each charge, and include the weakly screened energy of charging a sheet in vacuum. Of the band gaps, only the screened hybrid's and G₀W₀'s have that energy too, so a level just beyond another method's edge (a negative depth) can be inside a free sheet's gap. The screened hybrid's depths can be a few tenths of an eV too large, as its gap is mostly wider than G₀W₀'s and lacks spin–orbit coupling. A substrate or a dielectric would narrow the gap, and make donors and acceptors shallower. A carrier spreads over the cell if its mean weight on the outer half of the atoms is over 60% of that on all. A charge that is only such a carrier isn't counted, and a method that doesn't hold a charge has no value for its levels. A defect that is positive at mid-gap acts as a donor, and one that is negative as an acceptor, while a neutral one may still be a deep trap. There two charges are given where a level lies within 0.1 eV, and a neutral defect's spread carrier counts as given up. The screening length is 2π times the in-plane polarisability. One-electron levels are Kohn–Sham eigenvalues above that method's valence band, aligned by the far atoms with no charge correction. They're among the ten bands on either side of the last filled one, less those that spread over the cell. Without spin or spin–orbit coupling each holds two electrons. HSE06's solid reservoirs have r²SCAN+rVV10's cells, which are scaled to its own minimum unless they hold layers, chains or molecules. In a limit that is rich in one of the host's elements, the monolayer sets the other's, and no further compound is considered. A method in which the monolayer is unstable against its elements has no such limits. Heights count from the bent sheet, and nearest atoms are in Å from the defect's middle, with z along the normal. Moments are Hirshfeld's. A small v is a vacancy.", "notes": ["At the charge +2, r²SCAN+rVV10 didn't hold a further hole at the defect.", "In r²SCAN+rVV10 the level to the charge +1 lies well inside the valence band, and isn't listed.", "At the charge -2, r²SCAN+rVV10 didn't hold a further electron at the defect."], "host_values": {"lattice_constants_Å": {"HSE06": [3.771], "r²SCAN+rVV10": [3.755], "rev-vdW-DF2": [3.75]}, "bonds_in_HSE06_Å": {"Hf–Se": [2.68]}, "band_gap_eV": {"HSE06": 1.36, "screened hybrid": 2.06, "r²SCAN+rVV10": 0.95, "rev-vdW-DF2": 0.57, "r²SCAN+rVV10 with spin–orbit coupling": 0.78, "G₀W₀ from r²SCAN, on HSE06's structure": 2.03}, "valence_band_from_the_vacuum_eV": {"HSE06": -6.14, "screened hybrid": -6.49, "r²SCAN+rVV10": -5.9, "rev-vdW-DF2": -5.69, "r²SCAN+rVV10 with spin–orbit coupling": -5.71}, "static_screening_length_in_r²SCAN+rVV10_Å": 133.8, "formation_energy_eV_per_formula_unit": {"HSE06": -4.65, "r²SCAN+rVV10": -4.4, "rev-vdW-DF2": -3.82}}, "formation_energy_when_neutral_eV": {"caution": "Some of these results are doubtful; see the notes after them.", "from F₂ gas": {"HSE06": -1.83, "r²SCAN+rVV10": -2.21, "rev-vdW-DF2": -2.4}, "notes_on_the_results": {"caution": ["A carrier spreads over the cell, so this value depends on the cell's size. In r²SCAN+rVV10 it moves by +0.28 eV from Γ to the zone's boundary."]}}, "energy_released_as_the_free_neutral_atom_joins_the_sheet_eV": {"HSE06": 2.6, "r²SCAN+rVV10": 3.08, "rev-vdW-DF2": 3.58}, "charge_with_the_Fermi_level_at_mid_gap": {"HSE06": "-1", "screened hybrid": "-1", "r²SCAN+rVV10": "-1", "rev-vdW-DF2": "-1"}, "charges_stable_within_the_gap": {"HSE06": [0, -1], "screened hybrid": [0, -1]}, "charge_transition_levels": [{"transition": "(0/-1)", "caution": "Some of these results are doubtful; see the notes after them.", "from_the_vacuum_eV": {"HSE06": -5.92, "screened hybrid": -5.95, "r²SCAN+rVV10": -5.72, "rev-vdW-DF2": -5.51, "r²SCAN+rVV10 with spin–orbit coupling": -5.54}, "above_the_valence_band_eV": {"HSE06": 0.21, "screened hybrid": 0.55, "r²SCAN+rVV10": 0.18, "rev-vdW-DF2": 0.18, "r²SCAN+rVV10 with spin–orbit coupling": 0.18}, "below_the_conduction_band_eV": {"HSE06": 1.15, "screened hybrid": 1.51, "r²SCAN+rVV10": 0.77, "rev-vdW-DF2": 0.39, "r²SCAN+rVV10 with spin–orbit coupling": 0.61}, "notes_on_the_results": {"caution": ["A carrier spreads over the cell, so this is a shallow, band-like level whose depth is mostly set by the cell's size, above all in the screened hybrid. In r²SCAN+rVV10 it moves by -0.21 eV from Γ to the zone's boundary."]}}], "agreement_of_the_methods": "HSE06, r²SCAN+rVV10 and rev-vdW-DF2 agree on the sign of the formation energy from the elements, and span 0.57 eV, or 24% of the largest. HSE06, screened hybrid, r²SCAN+rVV10 and rev-vdW-DF2 agree on its charge at mid-gap. From the vacuum, the 4 functionals' (0/-1) levels span 0.44 eV, or 32% of HSE06's gap.", "states": [{"charge": 0, "method": "HSE06", "net_spin_μB": 1, "structure": "One F lies 1.15 Å beyond the sheet's outer plane of atoms, in line with a site of Hf along the normal, with 1 Hf at 1.92 Å. The sheet bends by 0.4 Å across the cell.", "Bader_charges_e": ["F -0.72"], "holes_spread_over_the_cell": 1, "one_electron_levels_in_the_gap_eV": {"HSE06": [], "r²SCAN+rVV10 with spin–orbit coupling": []}, "nearest_atoms": ["F 0.00 0.00 3.09", "Hf -0.01 0.00 1.17", "Se 2.23 -1.31 1.97", "Se -0.03 2.59 1.97", "Se -2.26 -1.29 1.97"]}, {"charge": -1, "method": "HSE06", "net_spin_μB": 0, "structure": "One F lies 1.16 Å beyond the sheet's outer plane of atoms, in line with a site of Hf along the normal, with 1 Hf at 1.92 Å. The sheet bends by 0.4 Å across the cell.", "Bader_charges_e": ["F -0.72"], "one_electron_levels_in_the_gap_eV": {"HSE06": [], "r²SCAN+rVV10 with spin–orbit coupling": []}, "charge_correction_eV": 0.47, "nearest_atoms": ["F 0.00 0.00 3.09", "Hf 0.00 0.00 1.17", "Se 2.24 -1.30 1.96", "Se 0.00 2.59 1.96", "Se -2.24 -1.29 1.96"]}], "lowest_neutral_shapes_of_the_search": [{"method": "r²SCAN+rVV10, roughly, in the small cell", "above_the_lowest_eV": 0.0, "net_spin_μB": 1, "structure": "One F lies 1.09 Å beyond the sheet's outer plane of atoms, in line with a site of Hf along the normal, with 1 Hf at 1.92 Å. The sheet bends by 0.2 Å across the cell."}, {"method": "r²SCAN+rVV10, roughly, in the small cell", "above_the_lowest_eV": 1.09, "net_spin_μB": 1, "structure": "One F lies 1.83 Å beyond the sheet's outer plane of atoms, in line with a site of Se along the normal, with 1 Se at 1.90 Å."}], "run_times": ["r²SCAN+rVV10 single point in our DFT code (36 atoms): 17 s on 4 vCPUs (AMD EPYC).", "r²SCAN+rVV10 rough relaxations of the search, up to eight in turn, in our DFT code, 13 runs (37 atoms): 300 to 4,565 s each on 4 vCPUs (AMD EPYC, Intel Xeon).", "relaxations with a learned potential, and not DFT (37 atoms): 5 s on one shared H100.", "relaxations with the learned potential PET-MAD, and not DFT (37 atoms): 96 s on 16 vCPUs (AMD EPYC).", "r²SCAN+rVV10 single point in our DFT code, 4 runs (108 to 109 atoms): 94 to 208 s each on 16 vCPUs (AMD EPYC, Intel Xeon).", "r²SCAN+rVV10 relaxation in our DFT code, 7 runs (109 atoms): 217 to 584 s each on 16 vCPUs (AMD EPYC, Intel Xeon).", "r²SCAN+rVV10 relaxation in our DFT code, in which at least one calculation stopped for want of memory, 2 runs (109 atoms): 334 to 760 s each on 16 vCPUs (Intel Xeon).", "r²SCAN+rVV10 relaxation in our DFT code (109 atoms): 119 s on 60 vCPUs (AMD EPYC).", "HSE06 single point in our DFT code (108 atoms): 19 s on one H100.", "HSE06 relaxation in our DFT code, 2 runs (109 atoms): 360 to 708 s each on 16 vCPUs (AMD EPYC).", "HSE06 relaxation in our DFT code (109 atoms): 36 s on one H200.", "r²SCAN+rVV10 relaxation in our DFT code (109 atoms): 25 s on one H100.", "HSE06 search for a lower electronic state in our DFT code, 2 runs (109 atoms): 84 to 113 s each on one H200.", "r²SCAN+rVV10 search for a lower electronic state in our DFT code, 2 runs (109 atoms): 537 to 756 s each on 16 vCPUs (AMD EPYC, Intel Xeon).", "screened hybrid single point in our DFT code (108 atoms): 45 s on one H200.", "screened hybrid single point with a search for a lower electronic state in our DFT code, 2 runs (109 atoms): 83 to 269 s each on one H200.", "rev-vdW-DF2 single point in our DFT code (108 atoms): 130 s on 16 vCPUs (AMD EPYC).", "rev-vdW-DF2 relaxation with a search for a lower electronic state in our DFT code, 2 runs (109 atoms): 153 to 472 s each on 16 vCPUs (Intel Xeon).", "r²SCAN+rVV10 spin–orbit single point in our DFT code (108 atoms): 25 s on one H200.", "r²SCAN+rVV10 spin–orbit single point with a search for a lower electronic state in our DFT code, 2 runs (109 atoms): 31 to 55 s each on one H200."]}